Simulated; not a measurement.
{"material": "amorphous SiO₂/largely crystalline HfO₂ with an oxide layer of 75% Nb and 25% Th", "family": "dipole layers between amorphous silica and largely crystalline hafnia", "design": {"dopant": "Nb", "codopant": "Th", "share": 25}, "added_cations_1e14_per_cm2": {"Nb": 5.44, "Th": 1.81}, "method": "Learned potentials made this structure. NEP89 quenched the two films, and PET-MAD relaxed them, and then, with every mass set to 25 u, melted the middle of the stack at 5000 K, held it at 3200 K for 4.5 ps, cooled it to 1400 K in 9 ps and then to 100 K, and relaxed it. r²SCAN at 500 eV (PAW, Γ point, dipole correction) then relaxed it for up to 12 steps, towards 0.12 eV/Å. Atoms tagged 0 stayed where the potentials put them, and those tagged 2 moved as one body. The undoped stacks' and crystalline oxides' values were calculated beforehand in the DFT code, with the same PAW files. A threshold shift is the vacuum step of a blank, which is the same stack with a layer of HfO₂, less this stack's.", "check_against_measurements": "This method missed its check: for six elements, differences between mean shifts were 0.32 V off, where 0.25 was allowed and predicting no change gives 0.44. That supports a large change's direction, and not its size. The other quantities are unchecked. No measured shift was compared for Nb. No measured shift was compared for Th.", "limits": "There is no silicon channel, gate metal or fixed charge, and the layer was put at the interface by hand. The potentials have no explicit long-range electrostatics. PET-MAD's energies favour large dipoles more than r²SCAN's do, so it probably exaggerates differences between layers. The slab's free faces can set its gap. The melt's height is fixed by an assumed volume for each oxide, which the added thickness mostly repeats.", "note": "This is one small glass. Its step scatters from glass to glass by 0.6 to 1.2 V, depending on the layer, so only the mean of many is a prediction. A state's shares are as the DFT code divides it among the atoms, and another division would give other shares.", "zero_of_the_shifts": "The blank only adds HfO₂ to HfO₂, which should shift nothing, yet its vacuum step lies 0.26 ± 0.05 V from that of the stack with no layer, for an unknown cause. So the zero of these shifts is unsure by about that much, and those from the blank were mostly more negative than the measured ones. This layer's mean shift is negative from the blank and positive from the stack with no layer, so the calculation doesn't show which way it moves a threshold.", "threshold_shift_of_all_cells_V": {"mean": -0.131, "standard_error": 0.058, "cells": 126, "mean_from_the_stack_with_no_layer": 0.15}, "r2SCAN": {"vacuum_step_hafnia_less_silica_eV": -0.889, "slab_gap_eV": 3.411, "highest_filled_state_shares": {"O": 0.95, "Si": 0.0, "Hf": 0.05, "Th": 0.0, "Nb": 0.0}, "lowest_empty_state_shares": {"O": 0.33, "Si": 0.01, "Hf": 0.01, "Th": 0.0, "Nb": 0.64}, "threshold_shift_V": -0.165, "largest_force_left_eV_per_angstrom": 0.462, "dopants": {"Nb": {"effective_coordination_number": 4.71, "oxygen_bond_angstrom": 1.92, "share_of_its_oxygens_on_Si": 0.2, "share_of_its_oxygens_on_Hf": 0.56}, "Th": {"effective_coordination_number": 5.84, "oxygen_bond_angstrom": 2.343, "share_of_its_oxygens_on_Si": 0.07, "share_of_its_oxygens_on_Hf": 0.8}}, "Si_O_Si_bridges": 45, "oxygens_on_one_Si": 6, "O_O_bonds": 0}, "structure_from_the_learned_potentials": {"cell_angstrom": [10.5, 10.5, 30.0], "elements": "O Si O O O Si Si Si Si O O Si O O Si O O Si O O O Si O O O O O Si Si Si O O O O O Si O Si O Si O O O Si Si O O O Si Si O O Si O Si O O O O O O Si O O Si O O O O O O Si Hf O O Hf O Hf O Hf O O Hf O Hf O O O O O Hf Hf Hf O O Hf O O O Hf O Hf O Hf O O O O Hf Hf Hf Hf O Hf O O O Hf O O O O O Hf O Hf O O O O Hf O O O O Hf O O O O O Hf O O O Th Nb O O O O O O O O O O Th Nb Nb O Nb O Nb O Nb O O O O O", "tags": "000101101000011110101101111000110100010111000001100111101000011001010111222211211122221111112221221122221111221112222112212122111112211121222211111111111111111111111111111", "positions_angstrom": [[9.705, 2.914, 5.385], [5.353, 4.503, 6.796], [2.316, 9.972, 5.91], [6.182, 3.804, 10.704], [0.91, 6.389, 7.725], [8.574, 5.854, 12.101], [5.291, 0.829, 12.929], [0.956, 6.766, 6.126], [2.862, 7.082, 11.604], [6.154, 0.969, 7.991], [7.594, 1.298, 5.823], [10.492, 2.656, 8.535], [0.578, 3.699, 7.44], [7.376, 8.776, 10.277], [4.901, 2.914, 11.125], [2.075, 7.307, 10.186], [2.381, 10.252, 10.151], [9.18, 1.547, 6.161], [3.838, 0.411, 12.325], [6.654, 5.392, 6.416], [1.056, 3.369, 11.775], [3.547, 9.858, 11.146], [1.204, 1.643, 8.913], [7.124, 3.449, 14.76], [9.377, 6.663, 13.272], [5.306, 2.421, 12.625], [7.012, 5.744, 12.546], [7.882, 5.614, 7.422], [3.874, 9.891, 6.446], [2.011, 6.292, 8.911], [9.137, 4.359, 12.092], [6.259, 6.367, 9.887], [5.508, 2.968, 6.279], [2.047, 5.781, 12.183], [10.183, 0.298, 5.812], [0.75, 9.684, 6.375], [4.953, 0.424, 5.743], [7.595, 7.282, 9.695], [9.308, 1.839, 7.76], [2.134, 4.432, 11.24], [10.465, 10.413, 10.622], [3.592, 3.807, 11.323], [0.666, 5.363, 5.303], [6.073, 1.426, 6.425], [3.725, 6.947, 6.608], [9.153, 5.271, 6.577], [5.13, 4.514, 8.417], [1.91, 4.845, 9.662], [9.975, 3.165, 11.455], [10.303, 4.247, 6.118], [4.221, 5.457, 6.151], [9.828, 3.259, 9.855], [1.037, 0.081, 9.383], [8.746, 9.635, 12.362], [6.305, 4.798, 9.475], [3.804, 10.355, 8.01], [9.446, 1.78, 12.077], [2.442, 7.147, 5.672], [4.506, 8.368, 6.371], [0.769, 9.697, 8.008], [0.193, 8.203, 5.909], [7.254, 9.366, 11.812], [6.502, 0.277, 11.99], [7.91, 7.113, 8.072], [4.909, 0.551, 8.96], [4.408, 6.613, 11.962], [7.689, 4.542, 8.643], [4.62, 1.859, 9.905], [3.37, 6.848, 8.205], [4.862, 9.841, 10.144], [8.735, 6.593, 10.661], [9.915, 0.224, 12.143], [0.952, 6.602, 24.258], [0.944, 2.6, 22.69], [0.952, 5.125, 22.875], [4.45, 1.348, 24.271], [7.144, 6.581, 15.036], [3.252, 6.232, 15.667], [2.702, 5.451, 24.691], [9.881, 4.962, 19.268], [2.676, 1.287, 20.826], [1.476, 6.868, 15.281], [6.2, 4.011, 23.164], [6.202, 0.2, 24.697], [0.948, 1.345, 24.27], [7.948, 10.378, 22.876], [0.549, 0.986, 19.47], [3.097, 0.694, 17.689], [3.937, 3.463, 18.75], [0.783, 6.361, 18.662], [4.498, 7.55, 20.564], [4.32, 2.577, 20.618], [7.95, 6.601, 24.261], [4.447, 7.849, 22.683], [0.95, 10.38, 22.869], [0.996, 7.985, 16.945], [2.699, 2.642, 24.645], [7.945, 2.601, 22.685], [6.271, 8.988, 20.99], [2.656, 2.657, 17.236], [6.203, 7.891, 24.638], [7.949, 1.35, 24.269], [4.451, 10.376, 22.882], [2.7, 4.01, 23.169], [7.997, 8.594, 19.074], [9.773, 9.111, 20.914], [9.743, 6.538, 20.795], [2.677, 3.842, 21.038], [6.2, 9.263, 23.166], [9.699, 9.266, 23.155], [2.712, 5.372, 18.806], [0.965, 7.696, 20.553], [2.596, 4.657, 16.781], [4.451, 6.596, 24.266], [2.694, 7.894, 24.636], [9.692, 2.646, 24.647], [7.946, 7.851, 22.676], [1.056, 2.576, 20.586], [8.131, 5.977, 19.063], [9.701, 5.456, 24.689], [4.449, 5.125, 22.876], [9.936, 3.808, 20.895], [9.7, 7.896, 24.626], [2.834, 10.301, 19.503], [4.447, 2.597, 22.686], [2.699, 9.262, 23.161], [2.611, 6.535, 20.54], [9.608, 7.355, 16.461], [4.359, 8.945, 19.128], [8.014, 0.717, 19.173], [6.356, 10.105, 19.197], [9.701, 0.202, 24.686], [6.2, 5.45, 24.689], [1.215, 8.948, 18.91], [6.022, 9.921, 17.24], [9.628, 10.152, 19.082], [2.696, 0.199, 24.69], [4.96, 0.906, 19.774], [7.95, 5.128, 22.873], [0.952, 7.85, 22.672], [6.197, 2.642, 24.64], [9.698, 4.013, 23.17], [5.984, 3.701, 20.858], [1.783, 9.578, 15.797], [1.244, 1.871, 15.97], [6.323, 4.658, 18.861], [5.443, 3.802, 15.514], [2.662, 8.988, 21.092], [10.12, 9.866, 17.045], [4.534, 7.703, 14.833], [9.113, 1.463, 15.772], [2.941, 7.243, 17.373], [6.365, 6.517, 20.775], [1.235, 3.696, 18.821], [6.471, 8.331, 12.785], [5.352, 0.378, 14.454], [4.102, 2.529, 15.845], [4.332, 9.802, 16.06], [0.332, 0.364, 15.516], [7.976, 7.452, 20.561], [3.007, 8.616, 12.072], [8.934, 6.334, 15.101], [8.884, 3.699, 18.008], [5.632, 6.732, 13.413], [4.577, 6.047, 19.15], [8.335, 3.049, 16.284], [4.616, 5.12, 14.285], [9.338, 4.558, 15.535], [6.578, 2.968, 17.117], [0.238, 0.135, 13.579], [5.306, 5.185, 16.742]]}, "structure_after_r2SCAN": {"cell_angstrom": [10.5, 10.5, 30.0], "elements": "O Si O O O Si Si Si Si O O Si O O Si O O Si O O O Si O O O O O Si Si Si O O O O O Si O Si O Si O O O Si Si O O O Si Si O O Si O Si O O O O O O Si O O Si O O O O O O Si Hf O O Hf O Hf O Hf O O Hf O Hf O O O O O Hf Hf Hf O O Hf O O O Hf O Hf O Hf O O O O Hf Hf Hf Hf O Hf O O O Hf O O O O O Hf O Hf O O O O Hf O O O O Hf O O O O O Hf O O O Th Nb O O O O O O O O O O Th Nb Nb O Nb O Nb O Nb O O O O O", "tags": "000101101000011110101101111000110100010111000001100111101000011001010111222211211122221111112221221122221111221112222112212122111112211121222211111111111111111111111111111", "positions_angstrom": [[9.705, 2.914, 5.385], [5.353, 4.503, 6.796], [2.316, 9.972, 5.91], [6.218, 3.784, 10.697], [0.91, 6.389, 7.725], [8.748, 5.928, 12.005], [5.295, 0.779, 12.896], [0.956, 6.766, 6.126], [2.89, 7.088, 11.543], [6.154, 0.969, 7.991], [7.594, 1.298, 5.823], [10.492, 2.656, 8.535], [0.578, 3.699, 7.44], [7.431, 8.822, 10.188], [4.947, 2.89, 11.132], [2.027, 7.316, 10.173], [2.346, 10.238, 10.167], [9.18, 1.547, 6.161], [3.829, 0.45, 12.267], [6.654, 5.392, 6.416], [1.152, 3.318, 11.734], [3.542, 9.859, 11.13], [1.204, 1.643, 8.913], [7.409, 3.37, 14.42], [9.544, 6.792, 13.122], [5.347, 2.393, 12.642], [7.185, 5.752, 12.397], [7.882, 5.614, 7.422], [3.874, 9.891, 6.446], [2.011, 6.292, 8.911], [9.337, 4.448, 12.062], [6.312, 6.371, 9.888], [5.508, 2.968, 6.279], [2.122, 5.775, 12.17], [10.183, 0.298, 5.812], [0.75, 9.684, 6.375], [4.953, 0.424, 5.743], [7.633, 7.303, 9.672], [9.308, 1.839, 7.76], [2.205, 4.421, 11.23], [10.387, 10.426, 10.502], [3.663, 3.811, 11.328], [0.666, 5.363, 5.303], [6.073, 1.426, 6.425], [3.725, 6.947, 6.608], [9.153, 5.271, 6.577], [5.13, 4.514, 8.417], [1.966, 4.844, 9.657], [10.06, 3.187, 11.435], [10.303, 4.247, 6.118], [4.221, 5.457, 6.151], [9.856, 3.297, 9.842], [1.034, 0.084, 9.359], [8.746, 9.708, 12.329], [6.313, 4.8, 9.479], [3.804, 10.355, 8.01], [9.476, 1.815, 12.03], [2.442, 7.147, 5.672], [4.506, 8.368, 6.371], [0.769, 9.697, 8.008], [0.193, 8.203, 5.909], [7.285, 9.413, 11.718], [6.486, 0.295, 11.884], [7.91, 7.113, 8.072], [4.909, 0.551, 8.96], [4.453, 6.62, 11.748], [7.689, 4.542, 8.643], [4.634, 1.853, 9.905], [3.37, 6.848, 8.205], [4.848, 9.823, 10.119], [8.847, 6.642, 10.551], [9.93, 0.252, 12.034], [1.288, 6.583, 23.887], [1.28, 2.58, 22.319], [1.288, 5.106, 22.503], [4.786, 1.329, 23.899], [7.351, 6.575, 14.841], [3.335, 6.156, 15.359], [3.038, 5.432, 24.319], [10.166, 4.91, 18.913], [3.009, 1.283, 20.514], [1.507, 6.723, 15.05], [6.536, 3.992, 22.793], [6.538, 0.18, 24.326], [1.285, 1.325, 23.899], [8.284, 10.359, 22.505], [0.924, 0.871, 19.189], [3.364, 0.664, 17.387], [4.287, 3.371, 18.427], [1.158, 6.252, 18.405], [4.796, 7.56, 20.167], [4.684, 2.499, 20.261], [8.287, 6.581, 23.89], [4.783, 7.829, 22.312], [1.286, 10.361, 22.498], [1.205, 8.001, 16.624], [3.035, 2.622, 24.274], [8.282, 2.582, 22.314], [6.56, 8.948, 20.606], [2.966, 2.617, 16.897], [6.539, 7.872, 24.267], [8.286, 1.33, 23.898], [4.787, 10.357, 22.51], [3.036, 3.99, 22.798], [8.351, 8.579, 18.762], [10.127, 9.064, 20.587], [10.042, 6.483, 20.465], [2.991, 3.85, 20.6], [6.536, 9.244, 22.795], [10.035, 9.246, 22.784], [3.018, 5.159, 18.731], [1.26, 7.625, 20.217], [2.914, 4.678, 16.624], [4.787, 6.576, 23.894], [3.03, 7.874, 24.264], [10.029, 2.626, 24.275], [8.282, 7.832, 22.304], [1.357, 2.509, 20.238], [8.439, 5.96, 18.73], [10.037, 5.437, 24.317], [4.786, 5.105, 22.504], [10.26, 3.77, 20.541], [10.037, 7.877, 24.254], [3.05, 10.295, 19.195], [4.783, 2.578, 22.314], [3.035, 9.243, 22.79], [2.953, 6.498, 20.301], [9.774, 7.37, 16.366], [4.605, 8.924, 18.682], [8.374, 0.719, 18.866], [6.724, 10.106, 18.842], [10.038, 0.182, 24.315], [6.537, 5.43, 24.318], [1.484, 8.878, 18.585], [6.45, 9.85, 16.932], [9.934, 10.097, 18.768], [3.032, 0.18, 24.318], [5.302, 0.852, 19.431], [8.286, 5.109, 22.502], [1.289, 7.831, 22.301], [6.533, 2.623, 24.268], [10.034, 3.994, 22.798], [6.301, 3.678, 20.478], [2.007, 9.547, 15.464], [1.51, 1.889, 15.677], [6.609, 4.647, 18.474], [5.711, 3.767, 15.133], [3.009, 8.954, 20.722], [10.399, 9.863, 16.749], [4.674, 7.594, 14.561], [9.373, 1.405, 15.474], [3.217, 7.438, 16.85], [6.649, 6.483, 20.398], [1.506, 3.55, 18.467], [6.522, 8.325, 12.625], [5.376, 0.232, 14.365], [4.338, 2.556, 15.482], [4.572, 9.492, 16.058], [0.608, 0.377, 15.228], [8.273, 7.4, 20.216], [3.037, 8.606, 12.055], [9.138, 6.384, 14.952], [9.095, 3.655, 17.715], [5.727, 6.691, 13.173], [4.828, 6.038, 18.745], [8.572, 2.99, 15.966], [4.762, 5.064, 13.985], [9.51, 4.583, 15.314], [6.827, 2.89, 16.771], [0.424, 0.117, 13.323], [5.651, 5.119, 16.384]]}, "run_times": ["melt and quench of 2 cells with the learned potential PET-MAD, 64 runs (171 atoms): 2,318 to 5,538 s each on 4 vCPUs (AMD EPYC, Intel Xeon).", "r²SCAN relaxation, 128 runs (171 atoms): 137 to 704 s each on 16 vCPUs (AMD EPYC, Intel Xeon).", "HSE06 single point, 4 runs (171 atoms): 494 to 1,164 s each on 16 vCPUs (AMD EPYC, Intel Xeon)."]}